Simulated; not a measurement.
{"what": "One O atom of 25 eV hits a rearranged form of amorphous Si₃N₄ with F and NH, along the normal, as an ion from a plasma would", "aimed_at": "point 1 of an evenly scattered sequence", "series": "Other records change one of the energy, the projectile, the angle, the aim and the surface.", "method": "Born–Oppenheimer dynamics on r²SCAN forces from plane-wave PAW DFT in VASP, at a cutoff of 400 eV, with the PAW files Si_GW, N_GW_new, H_GW, F_GW_new and O_GW_new, the Γ point, Gaussian smearing of 0.08 eV and no dipole correction. Our script moved the atoms by velocity Verlet, with a varying time step. The slab was relaxed in r²SCAN, to forces of 0.02 eV/Å, and starts at rest, with no thermal or zero-point motion. The O arrives as a neutral atom with 25 eV far from the surface, and stands for an ion that has been neutralised on its way in. It starts spin-polarised, and the total spin is free to change. A lower spin is tried as it nears an atom, and is taken once it's the lower state, with the difference going into the projectile's motion. The atoms at the slab's back are on weak springs, with friction and a mass of at least 16 daltons, so that they take up the shock as a deep solid would. Atoms over 6.1 Å to the side of the first contact have a weaker friction, which takes up what would have spread sideways, unless the projectile has touched them or they're off their sites. Spin-polarised states are tried as atoms come loose. They're also tried every 70 steps while a bond is broken. From 50 fs on, up to 32 more trials come every four steps while a recoil of B, C, N, O, S, Se, Mo or W that has been torn from its bonds has no moment, or has come back with a high spin (when a lower one is tried), and up to 20 of them every ten steps while a bond is broken and there's no spin. A torn recoil counts as loose. If a trial's state is lower, and the atom or group that gains the moment is loose, that gets the difference back as motion, having been pulled back by too high a state. Otherwise the difference is lost. Whatever comes clear of the slab is taken out of the cell, and its energy is corrected for the rest of its way by calculating it and the slab apart. The run ends 60 fs after the last atom had 1 eV or was on its way out, or at a limit of time or steps. It goes on for up to 510 fs after the hardest collision while a halogen, or a projectile heavier than He, is driven in and most of the energy is potential, since it may then rebound. If a bond has changed, an atom other than H is over 2 Å from its place, or the slab has gained or lost an atom, it's then relaxed with its back held, which is a sudden quench.", "surface": "The slab was cut from a glass that learned NEP potentials quenched from the melt, and that r²SCAN+rVV10 relaxed to zero stress. Its lower part is held, and the cut bonds there are capped with H. The learned PET-MAD-S 1.6 annealed both the glass and the slab's top, and r²SCAN+rVV10 then chose among several forms. This is one patch of 1.2 nm² of one glass, whose sites differ from each other and from other patches'. Its top has tetrahedra that share an edge, which may be unusually reactive. All that, and any count in its name, describes the surface as it was first made. A further search with nothing added, on learned potentials and then in DFT, found a rearranged form, which is the start here. Its energy against the first, in eV a cell, is -0.44 in r²SCAN+rVV10, -0.82 in RPBE and -0.46 in rev-vdW-DF2. Back bonds broken: 2 Si–N. New ones: 2 Si–N. Pairs of tetrahedra that share an edge, which may be unusually reactive: 6, against 5 at first. A real surface needn't have this form. For this impact it was repeated sideways, to 2 times the area. The cell is Si₆₂N₈₂F₁₀H₃₆, over 233 Å², and 8.8 Å thick. Here only 54 atoms count as its back, and the rest are free.", "known_errors": "This is one trajectory, and no yield or mean. The first collision changes smoothly with the aim and the energy, but what leaves and what damage stays can change wholly with a shift of a few tenths of an Å, as a real surface's vibrations would bring. The surface is undamaged, where one under a plasma is soon disordered. The electrons stay in their ground state, so an ion's neutralisation energy and any heating of the electrons are left out. Along the part of its path that lies no more than 1 Å outside the slab, Lindhard and Scharff's formula puts the projectile's loss to them at 1.5 eV (6% of its energy), which is only a rough guide for so slow an atom, and ignores the slab's gap, which should lessen it. A real atom needs spin–orbit coupling to change its total spin, and so may well keep it through a collision in which this one loses it. The usual cells' sizes and frictions were tested with the learned potential NEP89 and a ZBL repulsion, on 780 impacts of Ar at 25 to 75 eV on 13 surfaces, against cells of about 800 to 1,500 atoms, which for the amorphous ones were wider but no deeper. The projectile's fate was the same in 97%, and the energy that it kept differed by a mean 0.4% of the impact's. Where either cell lost an atom off its top, both lost as many in about 70%. The counts of broken bonds differed by 28% of their mean. This sort of impact hasn't been checked against measurements.", "depths": "Depths count down from the host's top, which is the highest atom of its own elements in the slab at rest, outside any loose molecule, and are negative above that. Bonds are judged by distance.", "first_atoms_near_the_line_of_flight_in_r²SCAN": [{"atom": "H", "depth_Å": -0.65, "off_the_line_by_Å": 1.77, "bonded_to": "1 N", "its_shortest_bond_Å": 1.01, "Bader_charge_e": 0.51}, {"atom": "N", "depth_Å": 0.0, "off_the_line_by_Å": 1.3, "bonded_to": "2 Si and 1 H", "its_shortest_bond_Å": 1.01, "Bader_charge_e": -2.01}, {"atom": "Si", "depth_Å": 1.37, "off_the_line_by_Å": 0.42, "bonded_to": "4 N", "its_shortest_bond_Å": 1.68, "Bader_charge_e": 3.08}, {"atom": "N", "depth_Å": 0.98, "off_the_line_by_Å": 1.44, "bonded_to": "2 Si and 1 H", "its_shortest_bond_Å": 1.02, "Bader_charge_e": -2.07}], "outcome_in_r²SCAN": "The O is reflected, and keeps 1.16 eV (4.6% of its energy). Nothing else leaves within 316 fs. No bond is left broken or new.", "the_trajectory_in_r²SCAN": {"fs": 316, "steps": 343, "the_projectile's_greatest_depth_Å": 0.5, "its_closest_approaches_Å": {"F": 1.76, "H": 1.81, "N": 1.33, "Si": 1.14}, "falls_to_a_lower_electronic_state": ["0.07 eV at 10 fs, to a lower spin, of which 0.07 went back into motion", "0.06 eV at 29 fs, of which 0.06 went back into motion"], "what_came_clear": [{"what": "O", "through": "the top", "clear_after_fs": 127, "kinetic_energy_far_away_eV": 1.16, "degrees_from_the_normal": 30, "turned_by_degrees": 150, "cost_of_the_rest_of_its_way_when_taken_out_eV": 0.03}], "greatest_kinetic_energy_of_one_of_the_slab's_atoms_eV": {"Si": {"in_the_trajectory": 12.21, "from_a_head-on_collision_of_two_free_atoms": 23.12}, "N": {"in_the_trajectory": 2.25, "from_a_head-on_collision_of_two_free_atoms": 24.89}, "F": {"in_the_trajectory": 1.08, "from_a_head-on_collision_of_two_free_atoms": 24.82}, "H": {"in_the_trajectory": 1.12, "from_a_head-on_collision_of_two_free_atoms": 5.58}}, "where_the_energy_is_at_the_end_eV": {"the_motion_of_all_that_left": 1.16, "the_motion_of_all_that_stayed": 6.46, "potential_energy": 8.26, "taken_up_by_friction": 9.44, "lost_in_changes_of_electronic_state": 0.0, "lost_by_the_total's_error": -0.32}, "some_steps": {"columns": ["fs", "the projectile's depth, Å", "its kinetic energy, eV", "its nearest atom, Å", "the slab's kinetic energy, eV", "the potential energy, eV"], "rows": [[0.5, -2.86, 25.06, "H 2.83", 0.0, -0.06], [4.1, -2.23, 25.14, "H 2.37", 0.0, -0.15], [7.8, -1.6, 25.02, "H 2.01", 0.01, -0.02], [11.4, -0.97, 24.74, "N 1.63", 0.06, 0.2], [15.0, -0.34, 24.22, "N 1.36", 0.46, 0.34], [19.3, 0.32, 11.92, "Si 1.19", 2.8, 10.34], [20.5, 0.43, 5.59, "Si 1.14", 6.12, 13.42], [27.3, 0.41, 4.5, "H 1.92", 13.78, 6.82], [45.8, -0.24, 4.07, "H 2.32", 9.83, 11.11], [65.4, -0.86, 2.37, "F 1.80", 7.42, 15.13], [94.0, -1.86, 1.37, "F 2.55", 9.51, 13.24], [127.2, -2.98, 1.19, "F 3.13", 11.26, 10.66], [167.2, null, null, null, 9.47, 10.7], [288.8, null, null, null, 6.22, 9.45]]}}, "the_hardest_collision": {"about": "The step with the greatest force on the projectile, before anything had left. Its potential energy counts from the slab at rest and the projectile far away, and is a single point in each method on r²SCAN's structures.", "fs": 20.5, "depth_Å": 0.43, "nearest_atom": "Si", "distance_Å": 1.14, "r²SCAN_force_eV_per_Å": 73.4, "the_projectile's_kinetic_energy_eV": 5.59, "potential_energy_eV": {"r²SCAN": 13.42, "r²SCAN+rVV10": 13.33, "PBEsol": 12.56, "RPBE": 14.01}, "the_methods'_spread": "1.45 eV, which is 6% of the impact's energy"}, "tests": [{"test": "The whole impact again in PBEsol, on the slab relaxed in that at the same lattice", "outcome": "The O is reflected, and keeps 1.99 eV (8.0% of its energy). Nothing else leaves within 300 fs. No bond is left broken or new.", "the_projectile's_greatest_depth_Å": 0.52, "the_fastest_recoil_eV": 12.95}, {"test": "The whole impact again in RPBE, on the slab relaxed in that at the same lattice", "outcome": "The O stays, and once relaxed lies 0.6 Å beneath the host's top, bonded to 1 Si and 1 N (1.46 to 1.69 Å). Nothing leaves within 259 fs. Once relaxed, atoms of the slab that have moved by over 1 Å: 1 F (it began 0.6 Å above the host's top). The furthest move is 1.20 Å. Bonds between its remaining atoms that are broken: 1 Si–N. New ones: none.", "the_projectile's_greatest_depth_Å": 0.77, "the_fastest_recoil_eV": 11.94}], "starting_structure": {"about": "36 atoms at and beneath the first contact, relaxed in r²SCAN. All places are in Cartesian Å, with x and y from the aim, and z from the host's top. The line of flight crosses x = y = 0 at z = 2.67.", "cell": [[-10.136, 10.854, 0.0], [-11.321, -10.854, 0.0], [0.0, 0.0, 22.8]], "r²SCAN_gap_on_these_k-points_eV": 4.48, "atoms": ["H 1.49 -0.95 0.65", "F 1.66 3.99 0.63", "N 1.28 -0.20 0.00", "F 1.65 -3.77 -0.33", "F -3.66 -1.54 -0.37", "H -2.06 2.84 -0.58", "N 3.06 2.09 -0.68", "H -1.74 0.68 -0.75", "Si 2.14 3.57 -0.82", "Si -4.23 2.18 -0.97", "N -1.41 -0.26 -0.98", "H -1.80 -3.53 -0.99", "Si 2.36 0.56 -1.05", "N -2.57 2.37 -1.32", "Si 0.22 -0.36 -1.37", "Si -2.55 -1.38 -1.52", "N -1.79 -2.87 -1.76", "N 0.68 3.47 -1.82", "Si 4.31 1.95 -1.86", "N 3.39 -0.63 -1.93", "N 1.11 0.87 -2.20", "N 0.69 -1.73 -2.31", "N 0.16 -4.61 -2.41", "Si -0.39 -2.98 -2.75", "N 2.69 -3.32 -2.77", "Si -2.07 2.64 -2.95", "Si 2.30 -1.60 -2.96", "N -3.25 -0.99 -3.03", "Si 0.71 2.27 -3.12", "N 3.44 1.85 -3.31", "N -0.81 1.72 -3.71", "N -3.40 2.07 -3.86", "Si -3.72 0.37 -4.04", "N -0.60 -2.65 -4.40", "N 2.69 -0.82 -4.55", "Si -1.13 1.01 -5.31"]}, "run_times": ["r²SCAN relaxation in VASP, 2 runs (190 atoms): 3,212 to 3,741 s each on 32 vCPUs (AMD EPYC, Intel Xeon).", "single points of a free atom or molecule in VASP, in several spin states (r²SCAN) (1 atoms): 85 s on 16 vCPUs (AMD EPYC).", "a leg of a r²SCAN trajectory in VASP, 14 runs (191 atoms): 4,335 to 15,205 s each on 32 vCPUs (AMD EPYC, Intel Xeon).", "single points in VASP (r²SCAN, r²SCAN+rVV10, PBEsol, RPBE), 2 runs (190 to 191 atoms): 414 to 456 s each on 32 vCPUs (AMD EPYC, Intel Xeon).", "single points of a free atom or molecule in VASP, in several spin states (r²SCAN, r²SCAN+rVV10, PBEsol, RPBE) (1 atoms): 234 s on 16 vCPUs (AMD EPYC).", "r²SCAN relaxation in VASP, after an impact (190 atoms): 3,900 s on 32 vCPUs (AMD EPYC).", "r²SCAN single point in VASP, with Bader's charges by critic2 (190 atoms): 361 s on 32 vCPUs (AMD EPYC).", "PBEsol relaxation in VASP (190 atoms): 1,227 s on 32 vCPUs (AMD EPYC).", "single points of a free atom or molecule in VASP, in several spin states (PBEsol) (1 atoms): 18 s on 16 vCPUs (AMD EPYC).", "a leg of a PBEsol trajectory in VASP, 7 runs (191 atoms): 3,247 to 7,786 s each on 32 vCPUs (AMD EPYC, Intel Xeon).", "PBEsol relaxation in VASP, after an impact (190 atoms): 2,192 s on 32 vCPUs (AMD EPYC).", "RPBE relaxation in VASP (190 atoms): 2,538 s on 32 vCPUs (AMD EPYC).", "single points of a free atom or molecule in VASP, in several spin states (RPBE) (1 atoms): 15 s on 16 vCPUs (AMD EPYC).", "a leg of a RPBE trajectory in VASP, 8 runs (191 atoms): 2,218 to 7,755 s each on 32 vCPUs (AMD EPYC, Intel Xeon).", "RPBE relaxation in VASP, after an impact (191 atoms): 1,324 s on 32 vCPUs (AMD EPYC)."]}